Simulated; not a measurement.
{"formula": "V3Ni", "space_group": "Pm-3n", "property": "dilute substitutional solute", "of": {"solute": "Al"}, "method": {"name": "r²SCAN supercell, relaxed in a fixed cell and corrected for its strain", "program": "dft", "known_error": "In pure non-magnetic metals, plain r²SCAN missed 22 measured heats of solution by 0.13 eV on average and up to 0.5, 32 changes of volume by 0.6 Å³ and up to 3.8, with transition metals' the worst, and 18 bindings with a vacancy by 0.07 eV and up to 0.2, and all three heats at saturation were 0.3 to 0.7 eV too high; no compound was checked; no magnet was checked in this functional."}, "notes": ["One atom of Al took the place of one of Ni or V in an antiferromagnetic supercell of 64 atoms that repeats every 9.3 Å, and the atoms were relaxed in the fixed cell. Each of three unlike sites was calculated."], "caution": "The crystal's structure or ground state is in some doubt; see the notes after the results.", "structure": {"cell": {"a": 4.641}, "sites": [["V", "6c", 0.25, 0, 0.5], ["Ni", "2a", 0, 0, 0]], "relaxed_in": "r²SCAN", "starting_structure": "a calculated one from the Materials Project"}, "values": {"replaces": "Ni", "heat_of_solution_from_its_element_eV": -0.7, "chemical_potential_of_the_replaced_atom_for_that_heat_from_its_element_eV": -0.68, "replaces_at_saturation": "V", "heat_of_solution_at_saturation_eV": 0.38, "change_of_volume_Å3_per_solute_atom": 3.5}, "ground_state": {"method": "r²SCAN", "program": "dft", "energy_above_hull_meV_per_atom": 0, "magnetic_order": "antiferromagnetic"}, "notes_on_the_results": {"notes": ["Its heat of solution on Ni is −0.70 eV, counted from fcc Al (space group Fm-3m), so dissolving it gives off heat. That is for the growth of the host that favours the solute most, with a chemical potential, counted from the element at 0 K, of −0.68 eV for Ni, in equilibrium with elemental V. The heat would be −0.58 eV on V and −0.56 eV on V, in the growth that favours each. So those differences needn't be site preferences. The Al prefers the site of Ni to that of V by 0.26 eV where the host is grown poorest in Ni, and the site of V to that of Ni by 0.28 eV where it is poorest in V. At saturation the heat on V is 0.38 eV, with chemical potentials, counted from the elements at 0 K, of −0.89 eV for Al and −0.07 eV for V, in equilibrium with solid NiAl from the Materials Project and solid V₃Al from our own calculations. That heat depends on how stable solid V₃Al really is, for which only a predicted structure was used. The higher the heat at saturation, the less dissolves.", "With the Al on Ni, relaxing moves the nearest atoms: 12 V by 0.03 Å outwards. The Al stays on the site, and as nearest neighbours has 12 V at 2.62 Å. By the cell's stress and the host's bulk modulus, each atom of Al would swell the crystal by 3.5 Å³, or 28% of a mean atom's volume. The Al has next to no moment.", "On V the Al would change the volume by +0.4 Å³, and has 10 V at 2.47 to 2.83 Å and 4 Ni at 2.59 Å. On V it would change the volume by +0.6 Å³, and has 10 V at 2.47 to 2.83 Å and 4 Ni at 2.59 Å.", "No site between the atoms was calculated. Each cell was relaxed again after the Al had been pushed 0.3 Å off its place, so that no symmetry could hold it. That gained no more than 0.02 eV. A lower form may still have been missed. Zero-point motion and the entropy of vibrations are left out.", "The remaining notes are on the crystal's structure and ground state.", "DFT often gives a metal weak moments that the real one lacks, so this one's may not be real."]}, "run_times": {"this_property": ["Choice of a supercell: 3 s on 16 vCPUs (AMD EPYC).", "r²SCAN single point, 6 runs (spin-polarised): from 28 s (8 atoms, 2,048 k-points) to 17 min (64 atoms, 256 k-points) on 16 vCPUs (AMD EPYC), summing to 47 min.", "r²SCAN relaxation in a fixed cell, 9 runs (64 atoms, 3×3×3 k-mesh, spin-polarised): from 3.2 min (4 steps) to 9.2 min (5 steps) on 16 vCPUs (AMD EPYC), summing to 49 min.", "Together these used 26 vCPU-hours.", "Its runs, timed or not, include those on the perfect crystal, but not any shared ones behind its elements' energies and its competing phases."]}}